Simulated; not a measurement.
{"step": "Ni(CH2CHCH2)(Cp)* + O* → Ni(Cp)* + CH2CHCH2O*", "abbreviations": {"Cp": "cyclopentadienyl, C5H5"}, "face": "Ni(111)", "about": "Part of a network of reactions for the thermal atomic layer deposition of Ni on itself. The slab was cut from the crystal at rev-vdW-DF2's lattice (a = 3.497 Å), and is 6.1 Å thick, with its lowest 50% of atoms held. It's a magnet in rev-vdW-DF2, with up to 0.7 μB on an atom, and the learned potentials that proposed its structures take no spin. In rev-vdW-DF2's tests of this slab with Cl, CO and an adatom, a finer k-mesh than the energies' moved an energy of adsorption by up to 0.01 eV (0.8%), a wider cell (where the site was the same) by 0.007 eV (0.4%), and more held layers by 0.01 eV (0.6%), where the percentages are of those energies' mean size. r²SCAN+rVV10 makes the clean slab a stronger magnet than rev-vdW-DF2 does (0.81 μB an atom against 0.65), and can stand apart on it: counted from CH₄ and H₂, it puts a C atom 0.48 eV higher, against at most 0.13 on the pure metals without spin.", "method": "Plane-wave PAW DFT in our DFT code. rev-vdW-DF2 made the structures and vibrations, from starts that learned potentials proposed, and r²SCAN+rVV10, optB88-vdW and RPBE are single points on those structures. optB88-vdW is close kin to rev-vdW-DF2, so their agreement shows little, and RPBE has no dispersion, so it binds large fragments too weakly. A star marks what is adsorbed. Each fragment is alone in its cell on a clean face, where a film that grows is crowded and rough. Energies are electronic, with no zero-point energy unless they say so. The slab is Ni100, with its lowest 50 atoms held, in a cell of 1.32 nm² by 25 Å, with a dipole correction. Its k-mesh is 2×2 shifted for structures and 2×2 shifted for energies, which are extrapolated from a Gaussian smearing of 0.2 eV. Each energy had a search for lower electronic states. rev-vdW-DF2's also tested for a magnet, and the other methods have spin only where it found one. Wavenumbers are with the slab held still, so by the reduced mass the stretch of a bond to one of its atoms is too low, by up to about half where that atom is much the lighter. Reactants and products are each at their lowest found, and apart, from runs that aren't among those timed here. For a metal complex that any cycle doses, a whole silane, H2, O2, O3 and N2O, that is only among the forms in which it lands from the gas. Atoms count as bonded within 1.22 times the sum of their covalent radii plus 0.1 Å, and hollows of different stacking aren't told apart.", "search": "The learned potential PET-MAD began 64 scans, and refined the lowest. Another learned potential climbed from 32 copies of the lowest tops. DFT tried 4 of the lowest paths, and a lower one may exist. Moves between sites and conformers are taken to be faster than the step. One calculator jumped between all these structures, which is the likely cause of any warning on its trajectory's energy.", "known_errors": ["Against 15 barriers of small molecules on Ru, Rh, Ir and NiAl, derived from measurements (three are those of functionals that match molecular beams, one of them RPBE), the mean absolute error was 0.41 eV (46% of the mean size) in rev-vdW-DF2, 0.50 (55%) in r²SCAN+rVV10, 0.35 (39%) in optB88-vdW and 0.16 (18%) in RPBE. On average rev-vdW-DF2 put the 7 from the gas 0.56 eV (77%) too low, the 5 splittings on the surface 0.29 eV (31%) too low and the 3 recombinations 0.28 eV (22%) too high. In rev-vdW-DF2, 29 differences between them of over 0.2 eV (0.87 on average) were 58% off, and 86% had the right sign. So rev-vdW-DF2 missed our pass mark (0.2 eV and 25%, with differences under 50% off and 85% right in sign). RPBE met it. Trends between faces are barely tested. No measured case had a halogen, a precursor or a large ligand, or was on Mo or a silicide.", "In all 26 whole reactions that were checked against tabulated enthalpies (of metal halides, carbonyls and RuO₄), all four methods put the way from the gaseous precursor to the film too far uphill, by a mean 1.6 to 1.9 eV a molecule (47% to 57% of the mean size). Their spread doesn't show this error, and how it's shared among the steps is unknown.", "A random 162 steps were searched again on PET-MAD alone, about three times as hard and from another seed. In rev-vdW-DF2 its top was over 0.1 eV lower (about 14% of a typical barrier) in 24, and that much higher in 11. Only 10 of the lower ones were converged saddles that lead to the products, and those were at most 0.5 eV lower.", "As a test of the program alone, VASP made r²SCAN+rVV10 single points on the same structures for 1099 steps of smaller fragments without spin. Its barriers differed from our DFT code's by a mean 0.004 eV (0.6% of their mean size), and by at most 0.03."], "outcome": "On the lowest proposed path DFT couldn't converge this step's saddle, so the barrier is only an estimate, which may be too high or too low. The top is no stationary point: DFT relaxed it with its reacting coordinates held where PET-MAD's path was highest, and with springs on any other bond within the adsorbate that was about to part. ", "reaction_energy_eV": {"rev-vdW-DF2": -0.84, "r²SCAN+rVV10": -1.12, "optB88-vdW": -0.91, "RPBE": -0.82, "range": "0.30 eV, 33% of their mean size (0.28 eV without RPBE)", "signs": "agree"}, "in_rev-vdW-DF2": {"apart": {"Ni(CH2CHCH2)(Cp)*": "C to 1 Ni (×5)", "O*": "O to 3 Ni", "Ni(Cp)*": "Ni to 3 Ni", "CH2CHCH2O*": "C to 2 Ni; C to 1 Ni; O to 3 Ni"}, "at_the_top": {"bonds_to_the_slab_Å": {"C2–Ni(s)": [2.33], "C5–Ni(s)": [2.1, 2.11, 2.29], "H6–Ni(s)": [1.7], "C7–Ni(s)": [2.12], "O20–Ni(s)": [1.83, 1.84, 1.85]}, "own_bonds_Å": {"Ni1–C2": 2.06, "Ni1–C5": 2.01, "C2–C5": 1.48, "C5–H6": 1.18, "Ni1–C7": 2.05, "C5–C7": 1.5, "Ni1–C10": 2.08, "Ni1–C12": 2.08, "C10–C12": 1.44, "Ni1–C14": 2.17, "C12–C14": 1.43, "Ni1–C16": 2.12, "C14–C16": 1.42, "Ni1–C18": 2.07, "C10–C18": 1.42, "C16–C18": 1.44}, "bader_charge_e": -0.91, "bader_charges_e": {"Ni1": 0.6, "C2": -0.21, "C5": -0.28, "C7": -0.23, "C10": -0.11, "C12": -0.11, "C14": -0.09, "C16": -0.11, "C18": -0.11, "O20": -0.87}, "work_function_eV": {"clean": 5.34, "with_it": 4.47}, "d_band_centre_of_the_bonded_atoms_when_clean_eV": -1.46, "moment_of_the_cell_μB": {"clean": 64.57, "with_it": 63.37}, "largest_move_of_a_slab_atom_Å": 0.12, "wavenumbers_cm-1": "37 43 45 70 88 104 136 191 214 266 278 316 328 373 392 399 411 484 513 567 573 715 757 766 771 781 789 812 815 823 829 869 874 884 973 981 1004 1036 1040 1058 1108 1149 1237 1244 1318 1326 1366 1395 1402 1420 2139 3003 3010 3109 3112 3121 3133 3144 3146 3162", "structure_Å": "Ni1 0.00 0.00 3.63; C2 1.44 0.79 2.40; H3 1.39 1.88 2.44; H4 2.40 0.32 2.65; C5 0.42 0.01 1.67; H6 -0.63 0.56 1.69; C7 0.33 -1.40 2.17; H8 1.23 -1.93 2.47; H9 -0.60 -1.96 2.15; C10 0.01 0.12 5.70; H11 0.90 0.03 6.32; C12 -0.51 1.34 5.14; H13 -0.08 2.33 5.26; C14 -1.72 1.04 4.44; H15 -2.35 1.75 3.90; C16 -1.90 -0.37 4.49; H17 -2.70 -0.92 4.00; C18 -0.84 -0.94 5.28; H19 -0.71 -2.00 5.50; O20 0.65 -4.15 1.18; Ni(s) 1.91 0.81 0.12; Ni(s) 0.65 -1.34 0.07; Ni(s) -0.62 0.80 0.00; Ni(s) -0.64 -3.50 0.04; Ni(s) 0.65 -5.66 0.12; Ni(s) 1.93 -3.48 0.07"}}, "notes": ["Ni(CH2CHCH2)(Cp)* is taken as it lands from the gas, with no full bond from its Ni to the slab. A form with one may be much lower, and may be the one in which it lands on another face.", "Whatever has over nine atoms other than H is in a wider cell than the rest. Each energy is taken against its own cell's clean slab."], "run_times": ["a search for a fragment's poses with the learned potential PET-MAD (119 atoms): 1,045 s on 16 vCPUs (Intel Xeon).", "a search for a step's saddles with the learned potential PET-MAD (120 atoms): 8,114 s on 16 vCPUs (Intel Xeon).", "rev-vdW-DF2 search for a saddle and its ends in our DFT code, with the learned potential PET-MAD choosing the steps (120 atoms): 16,457 s on 16 vCPUs (AMD EPYC).", "rev-vdW-DF2 relaxation of a slab in our DFT code (100 atoms): 535 s on 16 vCPUs (Intel Xeon).", "rev-vdW-DF2 single point on a slab in our DFT code, with a search for lower electronic states, 3 runs (100 to 120 atoms): 339 to 1,081 s each on 16 vCPUs (AMD EPYC, Intel Xeon).", "r²SCAN+rVV10 single point on a slab in our DFT code, with a search for lower electronic states, 2 runs (100 to 120 atoms): 732 to 947 s each on 16 vCPUs (AMD EPYC, Intel Xeon).", "optB88-vdW single point on a slab in our DFT code, with a search for lower electronic states, 2 runs (100 to 120 atoms): 320 to 526 s each on 16 vCPUs (AMD EPYC, Intel Xeon).", "RPBE single point on a slab in our DFT code, with a search for lower electronic states, 2 runs (100 to 120 atoms): 389 to 599 s each on 16 vCPUs (Intel Xeon).", "searches for saddles and their ends with a learned potential, and not DFT (120 atoms): 24 s on one shared H100.", "rev-vdW-DF2 force constants of an adsorbate by finite differences in our DFT code, 4 runs (120 atoms): 1,457 to 2,210 s each on 16 vCPUs (AMD EPYC, Intel Xeon)."]}